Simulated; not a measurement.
{"formula": "PdAuBi6", "space_group": "R-3", "property": "optical response and colour of a metal", "method": {"name": "r²SCAN+rVV10", "program": "dft", "known_error": "In our tests on 21 metals, its reflectance near 633 nm missed the measured one by 4 percentage points in the median, but by 19 to 28 in copper, TiN and AuAl₂, and in an earlier test by 38 in VN."}, "notes": ["The spectrum is that of independent particles, without local fields or spin–orbit coupling. The free electrons' damping isn't calculated, but taken as 0.1 eV. The transitions between bands are smeared by 0.1 eV, and their lifetimes, which would smooth peaks and dips, are left out.", "A reflectance is a flat surface's at normal incidence, and the colour is that of its mirror reflection in daylight. They and ε are means over polarisations. The film is free-standing and has that mean ε, and the sunlight is AM1.5G. The sphere is far smaller than the wavelength, and a value for a range is a mean over photon energy.", "The lowest plasmon is taken as the first energy at which ε₁ rises through zero with an ε₂ under 2, or under 5 if that zero is sharp. The strongest peak of energy loss can lie far higher. Over 8 eV ε₁ often grazes zero, so the plasmon can be many eV wide, and another zero could have counted. Its energy hasn't been tested against measurement."], "values": {"unscreened_plasma_energy_of_free_electrons_eV": 5.39, "least_unscreened_plasma_energy_over_polarisations_eV": 5.28, "polarisation_of_plasmon_and_onset": "none, as they are those of the mean ε", "lowest_plasmon_eV": 13.98, "interband_onset_eV": null, "reflectance_percent": {"450 nm": 72, "550 nm": 74, "633 nm": 74, "650 nm": 74}, "permittivity_at_633_nm": {"ε1": -19, "ε2": 24}, "interband_ε2": {"0.5 eV": 178, "0.75 eV": 108, "1 eV": 73, "1.25 eV": 40, "1.5 eV": 31, "2 eV": 24, "3 eV": 11, "5 eV": 3.7}, "plasmonic_quality_−ε1/ε2_at_633_nm": 0.79, "colour_CIELAB": {"L*": 89, "a*": 0, "b*": 1, "C*": 1}, "sunlight_absorbed_by_an_opaque_piece_percent": 22, "daylight_through_a_10_nm_film_percent": 16, "width_of_hyperbolic_range_eV": 0.0, "absorption_of_a_small_sphere_in_water_um2_per_um3": {"400 to 700 nm": 10, "700 to 1350 nm": 2.3}, "mean_interband_ε2_from_800_to_2500_nm": 78}, "structure": {"cell": {"a": 7.006, "c": 15.675}, "sites": [["Pd", "3a", 0, 0, 0], ["Au", "3b", 0, 0, 0.5], ["Bi", "18f", 0.0104, 0.2917, 0.7489]], "relaxed_in": "r²SCAN+rVV10", "starting_structure": "a calculated one from the Alexandria database"}, "ground_state": {"method": "r²SCAN+rVV10", "program": "dft", "energy_above_hull_meV_per_atom": 64, "magnetic_order": "none"}, "notes_on_the_results": {"notes": ["The free electrons' plasma energy is 5.39 eV (5.3 across c and 5.6 along c). With the transitions between bands, the lowest plasmon lies at 13.98 eV, where the mean ε₁ rises through zero and ε₂, with the free electrons' part, is 0.99.", "The mean ε₂ of the transitions between bands is already over 1 at 0.3 eV, the lowest energy that is looked at, so no onset is given. A clear window, in which it stays under 1 just above the plasmon, is looked for only where the plasmon lies under 5 eV.", "The absorption of a small sphere of it in water has no strong, clear peak between 0.5 and 5 eV, but rises to 141 μm² per μm³ by 5 eV. The sphere's plasmon needs ε₁ near −3.5 and a small ε₂.", "The remaining notes are on the crystal's structure and ground state.", "Spin–orbit coupling takes the ground state's density of states at the Fermi level from 0.43 to 0.53 per eV per atom."]}, "run_times": {"this_property": ["r²SCAN+rVV10 single point with independent-particle optics (8 atoms, 324 k-points, 131 bands, k·p interpolation between the k-points): 38 s on 16 vCPUs (AMD EPYC)."]}}